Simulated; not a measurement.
{"formula": "ScMg3Pd2", "space_group": "Pmc2_1", "property": "relaxed structure and formation energy", "method": {"name": "r²SCAN", "program": "dft", "known_error": "On alloys and other crystals with few anions or none in our tests, it missed measured formation enthalpies by 0.05 eV per atom and volumes by 1.5% on average. Its competing phases and elements may have used any of our builds. Put on one zero, their energies agreed within 0.13 meV per atom in nine of ten, but about one magnetic run in fifty ended in another state."}, "notes": ["A learned potential took the relaxation's first steps, and DFT finished it. No distortion of lower symmetry was looked for, except any that an order of spins or orbitals brings, so the crystal may be unstable against one.", "The hull is built from a list of measured and predicted phases of these elements, in the same method. Most of those were relaxed by a learned potential and then loosely by DFT, which in a few left the potential's cell as it was.", "In our tests the cohesive energies of 22 transition metals missed by 0.4 eV per atom on average, and a compound carries its elements' errors in proportion.", "The states at the Fermi level are averaged over about 0.1 eV.", "A label such as Mg1 counts that element's sites, in the structure's order.", "The formation energy is relative to hcp Sc (ferromagnetic in r²SCAN, unlike the real metal; the moments lower that metal by about 40 meV per Sc atom), hcp Mg and fcc Pd (ferromagnetic in r²SCAN, unlike the real metal; the moments lower that metal by about 10 meV per Pd atom)."], "values": {"formation_energy_eV_per_atom": -0.559, "energy_above_hull_meV_per_atom": 28, "cohesive_energy_eV_per_atom": 3.45, "band_gap_eV": 0.0, "states_at_fermi_level_per_eV_per_atom": 0.54, "unenhanced_sommerfeld_coefficient_mJ_per_K2_per_mol_of_atoms": 1.28, "density_g_per_cm3": 4.87, "volume_Å3_per_atom": 18.8, "magnetic_order": "none", "dimensions_of_bonding": 3, "is_polar": true, "nearest_neighbours_Å": {"Mg–Pd": 2.64, "Sc–Pd": 2.79}, "neighbours": {"Sc": "5 Pd (2 at 2.79, 1 at 2.86 and 2 at 2.95 Å), 8 Mg at 3.13 to 3.53 Å and 2 Sc at 3.58 Å", "Mg1": "4 Pd (1 at 2.64, 1 at 2.72 and 2 at 2.74 Å), 6 Mg (2 at 2.96, 2 at 3.07 and 2 at 3.24 Å) and 2 Sc at 3.22 and 3.35 Å [distorted cuboctahedron]", "Mg2": "4 Pd (2 at 2.64, 1 at 2.66 and 1 at 2.72 Å), 4 Mg (2 at 2.96, 1 at 3.21 and 1 at 3.23 Å) and 4 Sc (2 at 3.13 and 2 at 3.30 Å) [distorted cuboctahedron]", "Mg3": "5 Pd (2 at 2.80, 1 at 2.96 and 2 at 3.00 Å) and 6 Mg at 3.07 to 3.24 Å", "Pd1": "8 Mg at 2.64 to 3.00 Å and 1 Sc at 2.86 Å", "Pd2": "5 Mg at 2.66 to 2.96 Å and 4 Sc (2 at 2.79 and 2 at 2.95 Å)"}, "shortest_distances_of_other_pairs_Å": {"Pd–Pd": 3.79}, "lowest_mixture_of_other_formulas": [{"formula": "Mg26Pd7", "space_group": "Fm-3", "share_of_atoms": 0.579, "formation_energy_eV_per_atom": -0.366, "structure_is_by_analogy": true}, {"formula": "Sc2MgPd3", "space_group": "P4/mmm", "share_of_atoms": 0.263, "formation_energy_eV_per_atom": -0.857, "structure_is_from": "Alexandria"}, {"formula": "ScPd", "space_group": "Pm-3m", "share_of_atoms": 0.158, "formation_energy_eV_per_atom": -0.908, "structure_is_from": "the Materials Project"}], "energy_above_that_mixture_meV_per_atom": 22}, "structure": {"cell": {"a": 4.081, "b": 8.309, "c": 6.653}, "sites": [["Sc", "2a", 0, 0.0794, 0], ["Mg", "2a", 0, 0.313, 0.3866], ["Mg", "2b", 0.5, 0.1985, 0.676], ["Mg", "2b", 0.5, 0.4216, 0.0696], ["Pd", "2a", 0, 0.3788, 0.7872], ["Pd", "2b", 0.5, 0.1096, 0.2833]], "relaxed_in": "r²SCAN", "before_relaxation": {"source": "a calculated one from the Alexandria database", "space_group": "Pmc2_1", "cell": {"a": 3.974, "b": 8.456, "c": 6.843}, "sites": [["Sc", "2a", 0, 0.0824, 0], ["Mg", "2a", 0, 0.3141, 0.388], ["Mg", "2b", 0.5, 0.1953, 0.6742], ["Mg", "2b", 0.5, 0.4194, 0.0697], ["Pd", "2a", 0, 0.3833, 0.7829], ["Pd", "2b", 0.5, 0.1076, 0.2858]]}}, "notes_on_the_results": {"notes": ["The crystal lies 28 meV per atom above another structure of this formula, one built by analogy with a form of Mg₃Ni₂Ga, in space group Fd-3m. That structure has a formation energy of −0.587 eV per atom and 19.0 Å³ per atom, and is listed with 24 atoms in its primitive cell. On its own mesh of k-points, that structure's gap is zero in r²SCAN.", "The relaxed crystal is itself among the listed phases, one from Alexandria.", "No lower state came from starting with parallel or opposed spins."]}, "run_times": {"relaxation_and_ground_state": ["The learned potential PET-MAD, first guess at the structure, which DFT may not use (12 atoms): 12 s on 4 vCPUs (Intel Xeon).", "r²SCAN single point, 8 runs (12 atoms): from 16 s (168 k-points, light settings) to 41 s (360 k-points) on 4 vCPUs (AMD EPYC), summing to 3.6 min.", "r²SCAN single point, 5 runs (spin-polarised, light settings): from 12 s (12 atoms, 144 k-points) to 28 s (24 atoms, 84 k-points) on 16 vCPUs (AMD EPYC), summing to 2.0 min.", "r²SCAN relaxation, 2 runs (12 atoms, 5 steps): 17 s (168 k-points) and 24 s (360 k-points) on 16 vCPUs (AMD EPYC).", "r²SCAN single point with band energies (12 atoms, 200 k-points, bands at 198 k-points): 28 s on 16 vCPUs (AMD EPYC).", "Together these used 66 vCPU-minutes."]}}